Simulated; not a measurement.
{"material": "amorphous SiO₂/largely crystalline HfO₂ with an oxide layer of 75% Al and 25% B", "family": "dipole layers between amorphous silica and largely crystalline hafnia", "design": {"dopant": "Al", "codopant": "B", "share": 25}, "added_cations_1e14_per_cm2": {"Al": 5.44, "B": 1.81}, "method": "Learned potentials made this structure. NEP89 quenched the two films, and PET-MAD relaxed them, and then, with every mass set to 25 u, melted the middle of the stack at 5000 K, held it at 3200 K for 4.5 ps, cooled it to 1400 K in 9 ps and then to 100 K, and relaxed it. r²SCAN at 500 eV (PAW, Γ point, dipole correction) then relaxed it for up to 12 steps, towards 0.12 eV/Å. Atoms tagged 0 stayed where the potentials put them, and those tagged 2 moved as one body. The undoped stacks' and crystalline oxides' values were calculated beforehand in the DFT code, with the same PAW files. A threshold shift is the vacuum step of a blank, which is the same stack with a layer of HfO₂, less this stack's.", "check_against_measurements": "This method missed its check: for six elements, differences between mean shifts were 0.32 V off, where 0.25 was allowed and predicting no change gives 0.44. That supports a large change's direction, and not its size. The other quantities are unchecked. Measured with Al alone, in other stacks: +40 mV for each 10¹⁴/cm² (Suarez-Segovia et al., IEEE Electron Device Letters), and +0.12 V for 0.56 nm of its oxide (Zheng et al., IEEE Transactions on Electron Devices, 2022). No measured shift was compared for B.", "limits": "There is no silicon channel, gate metal or fixed charge, and the layer was put at the interface by hand. The potentials have no explicit long-range electrostatics. PET-MAD's energies favour large dipoles more than r²SCAN's do, so it probably exaggerates differences between layers. The slab's free faces can set its gap. The melt's height is fixed by an assumed volume for each oxide, which the added thickness mostly repeats.", "note": "This is one small glass. Its step scatters from glass to glass by 0.6 to 1.2 V, depending on the layer, so only the mean of many is a prediction. A state's shares are as the DFT code divides it among the atoms, and another division would give other shares.", "zero_of_the_shifts": "The blank only adds HfO₂ to HfO₂, which should shift nothing, yet its vacuum step lies 0.26 ± 0.05 V from that of the stack with no layer, for an unknown cause. So the zero of these shifts is unsure by about that much, and those from the blank were mostly more negative than the measured ones.", "threshold_shift_of_all_cells_V": {"mean": 0.13, "standard_error": 0.077, "cells": 128, "mean_from_the_stack_with_no_layer": 0.394}, "r2SCAN": {"vacuum_step_hafnia_less_silica_eV": -2.468, "slab_gap_eV": 3.879, "highest_filled_state_shares": {"Si": 0.03, "O": 0.95, "Hf": 0.0, "Al": 0.01, "B": 0.0}, "lowest_empty_state_shares": {"Si": 0.0, "O": 0.4, "Hf": 0.6, "Al": 0.0, "B": 0.0}, "threshold_shift_V": 0.69, "largest_force_left_eV_per_angstrom": 0.066, "dopants": {"Al": {"effective_coordination_number": 4.14, "oxygen_bond_angstrom": 1.784, "share_of_its_oxygens_on_Si": 0.25, "share_of_its_oxygens_on_Hf": 0.71}, "B": {"effective_coordination_number": 2.92, "oxygen_bond_angstrom": 1.38, "share_of_its_oxygens_on_Si": 0.0, "share_of_its_oxygens_on_Hf": 0.67}}, "Si_O_Si_bridges": 44, "oxygens_on_one_Si": 8, "O_O_bonds": 0}, "structure_from_the_learned_potentials": {"cell_angstrom": [10.5, 10.5, 29.0], "elements": "Si O O Si O O O O O O O O O O Si O O O O Si O Si O Si O O O Si O O Si O Si Si O O O O O Si O O Si Si Si Si Si O O O O O O Si Si O O O Si Si Si Si O O O O O O Si Si O O O O O Hf O O Hf Hf O O O Hf Hf O Hf O Hf O O Hf O O O O O O O O O O Hf Hf O Hf O Hf Hf Hf O O Hf O O O O O O O O Hf O O O O O O Hf O O Hf O Hf Hf O Hf O Hf Hf Hf O O O O Al O Al O Al B Al Al O O O B O Al O O O O O", "tags": "01100000110010110111111101010010011001101110101111100110110000110000011012222112121222122211122222122121112111112111221112112121122211112221212211111111111111111111", "positions_angstrom": [[5.218, 5.362, 8.206], [1.437, 6.432, 11.887], [8.003, 3.94, 9.46], [4.324, 3.213, 6.318], [1.137, 1.319, 6.133], [6.629, 0.207, 6.336], [0.399, 10.289, 8.288], [4.559, 6.758, 7.648], [2.143, 4.499, 10.226], [2.547, 0.352, 12.803], [2.836, 3.386, 5.676], [2.194, 7.564, 6.863], [0.874, 8.14, 10.073], [7.838, 1.337, 8.453], [1.495, 3.158, 9.591], [9.776, 5.941, 10.308], [4.456, 1.588, 6.446], [9.114, 9.351, 10.072], [5.605, 6.819, 12.096], [8.532, 1.564, 12.475], [5.234, 5.448, 9.827], [4.461, 9.762, 9.597], [3.686, 0.229, 10.543], [5.825, 2.591, 11.835], [0.028, 6.51, 5.715], [9.02, 10.498, 12.597], [10.154, 7.907, 7.868], [0.209, 7.056, 11.097], [5.563, 3.87, 5.442], [4.366, 4.037, 7.74], [2.643, 1.87, 15.758], [4.326, 9.26, 6.495], [7.028, 4.199, 6.143], [9.434, 4.701, 9.292], [9.821, 7.936, 12.14], [3.38, 8.829, 8.86], [7.637, 2.713, 6.352], [5.46, 8.821, 10.416], [4.264, 2.216, 12.094], [1.472, 2.885, 6.412], [3.67, 5.154, 12.118], [7.372, 8.668, 12.068], [5.802, 8.416, 11.948], [0.607, 7.782, 6.545], [2.104, 4.958, 11.813], [0.201, 0.11, 6.666], [8.836, 9.154, 11.695], [6.035, 4.192, 12.034], [10.256, 3.976, 15.659], [6.914, 1.794, 12.764], [4.998, 9.295, 13.025], [1.792, 2.91, 8.004], [9.182, 0.542, 6.355], [5.125, 5.418, 11.47], [7.714, 2.346, 9.721], [9.522, 5.233, 7.765], [6.192, 2.246, 10.282], [1.901, 1.993, 10.658], [10.381, 8.952, 9.101], [7.81, 1.194, 6.851], [5.103, 0.162, 6.888], [3.623, 8.076, 7.434], [10.416, 3.453, 9.573], [8.717, 1.87, 10.894], [5.194, 0.178, 8.495], [0.514, 9.245, 5.831], [6.644, 5.122, 7.438], [0.252, 3.848, 5.939], [9.777, 5.136, 6.177], [3.041, 1.248, 11.565], [1.226, 4.064, 12.798], [8.309, 4.967, 5.456], [1.497, 9.853, 17.848], [5.463, 8.48, 21.734], [5.464, 5.761, 21.549], [1.966, 7.016, 23.131], [1.965, 5.762, 21.549], [0.141, 10.5, 15.286], [8.819, 5.804, 19.503], [5.461, 1.76, 23.123], [7.274, 9.915, 19.9], [3.711, 0.467, 23.487], [0.053, 8.098, 16.476], [7.212, 9.598, 22.02], [0.213, 4.353, 22.037], [1.96, 3.235, 21.741], [8.907, 0.281, 16.125], [7.21, 2.907, 23.557], [8.96, 1.76, 23.125], [8.963, 3.238, 21.744], [3.313, 8.169, 16.849], [7.048, 2.712, 17.217], [7.249, 1.851, 19.198], [7.212, 8.162, 23.553], [1.956, 0.512, 21.536], [8.967, 5.766, 21.556], [8.96, 0.513, 21.536], [1.965, 8.482, 21.733], [3.939, 7.01, 19.251], [0.211, 2.907, 23.558], [5.461, 0.509, 21.535], [5.287, 4.544, 17.685], [3.713, 4.35, 22.03], [1.59, 9.35, 15.929], [3.597, 1.792, 19.52], [7.363, 8.473, 18.35], [3.714, 8.164, 23.552], [3.721, 3.23, 18.03], [1.894, 0.675, 19.36], [0.234, 3.426, 17.833], [7.223, 4.582, 19.885], [3.779, 2.969, 16.004], [5.464, 7.014, 23.132], [1.996, 4.502, 17.909], [9.157, 1.994, 17.443], [3.125, 0.292, 15.428], [7.21, 0.466, 23.492], [3.716, 5.719, 23.504], [0.185, 4.777, 19.797], [7.149, 4.482, 15.934], [0.284, 2.011, 19.413], [3.714, 9.598, 22.016], [5.484, 9.444, 18.148], [1.966, 1.927, 17.371], [7.214, 5.719, 23.51], [8.256, 8.792, 16.098], [8.964, 8.485, 21.742], [0.172, 9.874, 19.935], [8.998, 0.889, 19.466], [5.463, 3.234, 21.738], [0.221, 5.72, 23.513], [1.96, 1.76, 23.124], [9.202, 7.549, 18.614], [5.598, 5.81, 19.395], [5.465, 0.632, 19.359], [5.307, 1.854, 17.748], [0.215, 9.6, 22.018], [0.208, 0.465, 23.493], [8.966, 7.017, 23.138], [2.118, 5.844, 19.46], [7.213, 4.352, 22.035], [3.566, 9.777, 19.77], [3.711, 2.908, 23.553], [0.218, 8.163, 23.552], [9.404, 2.434, 13.489], [3.926, 8.572, 18.472], [6.414, 6.8, 17.572], [0.12, 8.681, 18.477], [8.939, 6.616, 15.51], [5.82, 5.668, 16.354], [9.253, 7.814, 15.997], [8.867, 4.994, 16.008], [0.347, 3.244, 14.064], [9.058, 9.993, 18.022], [7.256, 1.343, 15.874], [1.267, 7.453, 18.985], [3.738, 7.63, 15.627], [4.604, 6.616, 15.48], [3.584, 9.883, 13.793], [7.099, 7.163, 19.885], [3.828, 4.531, 19.867], [2.99, 8.334, 14.613], [9.066, 4.682, 17.785], [1.543, 2.236, 14.729]]}, "structure_after_r2SCAN": {"cell_angstrom": [10.5, 10.5, 29.0], "elements": "Si O O Si O O O O O O O O O O Si O O O O Si O Si O Si O O O Si O O Si O Si Si O O O O O Si O O Si Si Si Si Si O O O O O O Si Si O O O Si Si Si Si O O O O O O Si Si O O O O O Hf O O Hf Hf O O O Hf Hf O Hf O Hf O O Hf O O O O O O O O O O Hf Hf O Hf O Hf Hf Hf O O Hf O O O O O O O O Hf O O O O O O Hf O O Hf O Hf Hf O Hf O Hf Hf Hf O O O O Al O Al O Al B Al Al O O O B O Al O O O O O", "tags": "01100000110010110111111101010010011001101110101111100110110000110000011012222112121222122211122222122121112111112111221112112121122211112221212211111111111111111111", "positions_angstrom": [[5.218, 5.362, 8.206], [1.449, 6.378, 11.852], [8.006, 3.926, 9.49], [4.324, 3.213, 6.318], [1.137, 1.319, 6.133], [6.629, 0.207, 6.336], [0.399, 10.289, 8.288], [4.559, 6.758, 7.648], [2.191, 4.45, 10.181], [2.536, 0.13, 12.621], [2.836, 3.386, 5.676], [2.194, 7.564, 6.863], [0.891, 8.129, 10.054], [7.838, 1.337, 8.453], [1.493, 3.124, 9.575], [9.762, 5.954, 10.31], [4.456, 1.588, 6.446], [9.149, 9.36, 10.108], [5.59, 6.762, 12.069], [8.418, 1.499, 12.447], [5.231, 5.408, 9.826], [4.513, 9.719, 9.572], [3.857, 0.234, 10.547], [5.746, 2.554, 11.814], [0.028, 6.51, 5.715], [8.874, 10.424, 12.682], [10.154, 7.907, 7.868], [0.236, 7.045, 11.079], [5.563, 3.87, 5.442], [4.366, 4.037, 7.74], [2.612, 1.518, 15.419], [4.326, 9.26, 6.495], [7.028, 4.199, 6.143], [9.431, 4.699, 9.293], [9.945, 7.965, 12.18], [3.38, 8.829, 8.86], [7.637, 2.713, 6.352], [5.535, 8.742, 10.329], [4.185, 2.192, 12.104], [1.472, 2.885, 6.412], [3.663, 5.109, 12.116], [7.466, 8.437, 11.981], [5.885, 8.326, 11.852], [0.607, 7.782, 6.545], [2.119, 4.909, 11.753], [0.201, 0.11, 6.666], [8.874, 9.096, 11.709], [6.002, 4.142, 12.053], [10.382, 3.741, 15.448], [6.819, 1.731, 12.73], [5.16, 9.273, 12.924], [1.792, 2.91, 8.004], [9.182, 0.542, 6.355], [5.111, 5.365, 11.457], [7.678, 2.336, 9.715], [9.522, 5.233, 7.765], [6.148, 2.253, 10.264], [1.899, 1.909, 10.591], [10.381, 8.952, 9.101], [7.81, 1.194, 6.851], [5.103, 0.162, 6.888], [3.623, 8.076, 7.434], [10.419, 3.459, 9.606], [8.658, 1.78, 10.881], [5.194, 0.178, 8.495], [0.514, 9.245, 5.831], [6.644, 5.122, 7.438], [0.252, 3.848, 5.939], [9.777, 5.136, 6.177], [3.033, 1.172, 11.504], [1.227, 3.974, 12.679], [8.309, 4.967, 5.456], [1.54, 9.439, 17.421], [5.483, 8.094, 21.292], [5.484, 5.375, 21.108], [1.986, 6.63, 22.69], [1.985, 5.376, 21.108], [0.223, 10.145, 14.919], [8.816, 5.45, 19.076], [5.481, 1.374, 22.681], [7.302, 9.529, 19.451], [3.731, 0.081, 23.046], [0.054, 7.709, 16.039], [7.232, 9.212, 21.578], [0.233, 3.967, 21.596], [1.98, 2.849, 21.299], [8.935, -0.088, 15.627], [7.23, 2.521, 23.116], [8.98, 1.374, 22.684], [8.983, 2.852, 21.303], [3.334, 7.753, 16.426], [7.114, 2.346, 16.812], [7.288, 1.466, 18.785], [7.232, 7.776, 23.112], [1.976, 0.126, 21.095], [8.987, 5.38, 21.114], [8.98, 0.127, 21.095], [1.985, 8.096, 21.292], [3.952, 6.646, 18.83], [0.23, 2.521, 23.117], [5.481, 0.123, 21.094], [5.291, 4.198, 17.252], [3.733, 3.964, 21.588], [1.606, 8.924, 15.504], [3.625, 1.396, 19.106], [7.375, 8.103, 17.895], [3.734, 7.778, 23.111], [3.755, 2.862, 17.639], [1.912, 0.288, 18.92], [0.242, 3.092, 17.502], [7.221, 4.216, 19.466], [3.758, 2.615, 15.623], [5.484, 6.628, 22.691], [2.026, 4.125, 17.526], [9.208, 1.612, 17.015], [3.134, -0.048, 15.166], [7.23, 0.08, 23.051], [3.736, 5.333, 23.063], [0.186, 4.388, 19.358], [7.176, 4.094, 15.511], [0.298, 1.61, 19.04], [3.734, 9.212, 21.574], [5.489, 9.069, 17.707], [1.959, 1.563, 17.023], [7.234, 5.333, 23.068], [8.274, 8.428, 15.621], [8.984, 8.099, 21.3], [0.181, 9.468, 19.487], [9.033, 0.489, 19.011], [5.483, 2.848, 21.296], [0.241, 5.333, 23.071], [1.98, 1.374, 22.683], [9.204, 7.177, 18.166], [5.615, 5.441, 18.952], [5.494, 0.259, 18.92], [5.353, 1.514, 17.349], [0.235, 9.214, 21.576], [0.228, 0.079, 23.051], [8.986, 6.631, 22.696], [2.152, 5.489, 19.023], [7.232, 3.966, 21.593], [3.585, 9.385, 19.342], [3.731, 2.522, 23.112], [0.238, 7.777, 23.11], [9.33, 2.367, 13.426], [3.933, 8.203, 18.031], [6.452, 6.415, 17.128], [0.121, 8.302, 18.012], [8.934, 6.234, 15.08], [5.848, 5.286, 15.909], [9.255, 7.438, 15.543], [8.877, 4.634, 15.636], [0.386, 3.044, 13.857], [9.09, 9.611, 17.543], [7.265, 0.97, 15.486], [1.24, 7.05, 18.536], [3.79, 7.266, 15.191], [4.648, 6.25, 15.041], [3.633, 9.669, 13.549], [7.108, 6.801, 19.44], [3.866, 4.155, 19.444], [3.079, 8.02, 14.19], [8.976, 4.27, 17.415], [1.512, 1.896, 14.391]]}, "run_times": ["melt and quench of 2 cells with the learned potential PET-MAD, 64 runs (164 atoms): 2,180 to 7,327 s each on 4 vCPUs (AMD EPYC, Intel Xeon).", "r²SCAN relaxation, 128 runs (164 atoms): 112 to 1,046 s each on 16 vCPUs (AMD EPYC, Intel Xeon).", "HSE06 single point, 4 runs (164 atoms): 366 to 703 s each on 16 vCPUs (AMD EPYC)."]}